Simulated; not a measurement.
{"formula": "Zr3PdPt2Zn3", "space_group": "P-62m", "property": "plasma frequency and Fermi velocity", "method": {"name": "r²SCAN", "program": "The DFT code and BoltzTraP2 26.3.1", "known_error": "In our tests on 28 metals, its plasma frequencies missed the measured ones by 13% in the median and were mostly too high, most of all in the magnets Fe and FeSn, at 1.7 and 2.6 times the measured."}, "notes": ["BoltzTraP2 interpolated the bands from 294 irreducible k-points. The sums over the Fermi surface are at 300 K, without spin–orbit coupling. The plasma frequency is Drude's, unscreened. All electrons are taken to have one mean free path λ, which isn't calculated. Correlations that make electrons heavier are left out."], "values": {"plasma_frequency_eV": 3.76, "rms_fermi_velocity_1e5_m_per_s": 4.05, "resistivity_times_mean_free_path_1e-16_ohm_m2": 15.0, "lowest_plasma_frequency_eV": 3.02, "highest_plasma_frequency_eV": 4.92, "resistivity_times_mean_free_path_along_best_axis_1e-16_ohm_m2": 9.81, "resistivity_times_mean_free_path_along_worst_axis_1e-16_ohm_m2": 20.4}, "structure": {"cell": {"a": 7.186, "c": 3.488}, "sites": [["Zr", "3f", 0.4021, 0, 0], ["Pd", "1a", 0, 0, 0], ["Pt", "2d", "1/3", "2/3", 0.5], ["Zn", "3g", 0.7359, 0, 0.5]], "relaxed_in": "r²SCAN", "starting_structure": "a calculated one from the Open Quantum Materials Database"}, "ground_state": {"method": "r²SCAN", "program": "dft", "energy_above_hull_meV_per_atom": 0, "magnetic_order": "none"}, "notes_on_the_results": {"notes": ["The plasma frequency is 3.02 eV in the ab plane and 4.92 along c, with a root mean square of 3.76. On their own k-mesh, these sums have 0.57 states per eV and atom at the Fermi level.", "The resistivity times λ is 20.4 × 10⁻¹⁶ Ω m² in the ab plane and 9.81 along c, with a harmonic mean of 15.0."]}, "run_times": {"this_property": ["r²SCAN single point with band energies, 2 runs (9 atoms, 396 k-points): 20 s (bands at 56 k-points) and 29 s (bands at 120 k-points) on 4 vCPUs (AMD EPYC).", "r²SCAN single point with band energies, 3 runs (9 atoms, 396 k-points): from 12 s (bands at 294 k-points) to 17 s (bands at 320 k-points) on 16 vCPUs (AMD EPYC), summing to 46 s.", "BoltzTraP2, band interpolation and Boltzmann transport, 3 runs (9 atoms, 6 bands): from 4 s (56 irreducible k-points) to 5 s (294 irreducible k-points) on 4 vCPUs (AMD EPYC), summing to 13 s.", "Together these used 16 vCPU-minutes."]}}